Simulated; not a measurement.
{"formula": "SrCoRhO6", "space_group": "P1", "property": "electric field gradients and quadrupole couplings", "method": {"name": "r²SCAN+U (U = 2.3 eV on Co)", "program": "dft", "known_error": "In our tests on 74 crystals, none a known magnet or with a U, 83 quadrupole couplings lay typically 10% from the measured ones, but small ones can be far off, and in four salts with nearly degenerate d orbitals Fe's Mössbauer splittings were mostly 1.6 to 3 times too large."}, "notes": ["The gradients are for atoms at rest. Vzz is the tensor's principal value of largest size. A coupling is the size of eQVzz/h, for the isotope's tabulated quadrupole moment Q (Stone, IAEA, INDC(NDS)-0833, 2021). A site's number counts its element's sites in the structure's order.", "The gradients are those of the magnetic state, whose order, uneven filling of the orbitals or slight distortion can give a site a gradient or an asymmetry that the structure's symmetry forbids. Where it makes a site's atoms differ, the largest is given. An NQR line leaves out the hyperfine field of that order, which would split it.", "The remaining notes are on the crystal's structure and ground state.", "The crystal's structure is within 0.1 Å of space group P312.", "r²SCAN+U can choose the wrong magnetic order, or give one to a crystal that really has none.", "With a U, an order of the d orbitals can distort a crystal far more than it really does."], "caution": "Some of these results are doubtful; see the notes after them.", "structure": {"cell": {"a": 4.968, "b": 5, "c": 5.41, "alpha": 89.95, "beta": 89.7, "gamma": 60.62}, "sites": [["Sr", "1a", 0, 0, 0], ["Co", "1a", 0.3296, 0.3277, 0.5007], ["Rh", "1a", 0.6657, 0.668, 0.5013], ["O", "1a", 0.0058, 0.6203, 0.3051], ["O", "1a", 0.0125, 0.3715, 0.6956], ["O", "1a", 0.3682, 0.0161, 0.3084], ["O", "1a", 0.3686, 0.6195, 0.6917], ["O", "1a", 0.6184, 0.0045, 0.6989], ["O", "1a", 0.6242, 0.3675, 0.3116]], "relaxed_in": "r²SCAN+U (U = 2.3 eV on Co)", "starting_structure": "a calculated one from the Alexandria database"}, "values": {"sites": {"Sr": {"Vzz_1e21_V_per_m2": -6.37, "asymmetry": 0.21, "isotope": "87Sr", "quadrupole_coupling_size_MHz": 47.0, "highest_NQR_line_MHz": 7.8}, "Co": {"Vzz_1e21_V_per_m2": -13.4, "asymmetry": 0.04, "Vzz_axis": "towards a neighbouring O", "isotope": "59Co", "quadrupole_coupling_size_MHz": 136, "highest_NQR_line_MHz": 29.1}, "Rh": {"Vzz_1e21_V_per_m2": 4.86, "asymmetry": 0.32}, "O1": {"Vzz_1e21_V_per_m2": -5.44, "asymmetry": 0.78, "isotope": "17O", "quadrupole_coupling_size_MHz": 3.37, "highest_NQR_line_MHz": 0.923}, "O2": {"Vzz_1e21_V_per_m2": -6.41, "asymmetry": 0.85, "isotope": "17O", "quadrupole_coupling_size_MHz": 3.97, "highest_NQR_line_MHz": 1.08}, "O3": {"Vzz_1e21_V_per_m2": -5.9, "asymmetry": 0.9, "isotope": "17O", "quadrupole_coupling_size_MHz": 3.65, "highest_NQR_line_MHz": 0.981}, "O4": {"Vzz_1e21_V_per_m2": 3.74, "asymmetry": 0.25, "isotope": "17O", "quadrupole_coupling_size_MHz": 2.32, "highest_NQR_line_MHz": 0.686}, "O5": {"Vzz_1e21_V_per_m2": -6.18, "asymmetry": 0.69, "isotope": "17O", "quadrupole_coupling_size_MHz": 3.83, "highest_NQR_line_MHz": 1.07}, "O6": {"Vzz_1e21_V_per_m2": 3.59, "asymmetry": 0.35, "isotope": "17O", "quadrupole_coupling_size_MHz": 2.22, "highest_NQR_line_MHz": 0.651}}}, "ground_state": {"method": "r²SCAN+U", "program": "dft", "energy_above_hull_meV_per_atom": 84, "magnetic_order": "antiferromagnetic"}, "notes_on_the_results": {"notes": ["By Löwdin's projections, Co's d orbitals hold 7.08 electrons, and dxy + dx²−y² − (dxz + dyz)/2 − dz² is −0.50, with z along the axis of Vzz. These counts move charge from anions to cations, so they compare only between sites with like neighbours, and to about 0.03 electron. A positive imbalance makes Vzz more positive, but uneven p orbitals, which aren't counted, often outweigh it.", "Where the asymmetry is near 1, Vzz's sign and axis say little.", "The remaining notes are on the crystal's structure and ground state.", "The crystal's relaxation began in space group P312 with 9 atoms in the primitive cell, and didn't keep that symmetry.", "The electrons with a U may settle in several states, and this is the lowest that a search found in this cell.", "The crystal has moments on Rh, which has no U, and in our tests on such compounds the gap in r²SCAN+U was typically a third of HSE06's.", "The ground state leaves out spin–orbit coupling, which is strong on Rh, and can change or remove the moments, and with them the order and any gap."]}, "run_times": {"this_property": ["r²SCAN+U single point with electric field gradients (18 atoms, 150 k-points, spin-polarised): 1.7 min on 16 vCPUs (AMD EPYC).", "r²SCAN+U single point (18 atoms, 150 k-points, spin-polarised): 1.7 min on 16 vCPUs (AMD EPYC).", "Together these used 54 vCPU-minutes."]}}